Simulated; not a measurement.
{"material": "amorphous SiO₂/largely crystalline HfO₂ with an oxide layer of 75% P and 25% Dy", "family": "dipole layers between amorphous silica and largely crystalline hafnia", "design": {"dopant": "Dy", "codopant": "P", "share": 75}, "added_cations_1e14_per_cm2": {"Dy": 1.81, "P": 5.44}, "method": "Learned potentials made this structure. NEP89 quenched the two films, and PET-MAD relaxed them, and then, with every mass set to 25 u, melted the middle of the stack at 5000 K, held it at 3200 K for 4.5 ps, cooled it to 1400 K in 9 ps and then to 100 K, and relaxed it. r²SCAN in our DFT code at 500 eV (PAW, Γ point, dipole correction) then relaxed it for up to 12 steps, towards 0.12 eV/Å. Atoms tagged 0 stayed where the potentials put them, and those tagged 2 moved as one body. The undoped stacks' and crystalline oxides' values were calculated beforehand in our DFT code, with the same PAW files. A threshold shift is the vacuum step of a blank, which is the same stack with a layer of HfO₂, less this stack's. The learned potential is poor for open 4f shells, so it melted Y in place of Dy, and only the DFT relaxation tells the two apart. There Dy is trivalent, with its 4f electrons held in the core, so their levels are left out of the gap. In trials with P alone, no chain of bonds joined the silica to the hafnia in 3 of 16 cells. The shift of such a cell is that of two separate faces with the oxide between them, and not of a bonded gate stack.", "check_against_measurements": "This method missed its check: for six elements, differences between mean shifts were 0.32 V off, where 0.25 was allowed and predicting no change gives 0.44. That supports a large change's direction, and not its size. The other quantities are unchecked. Measured with Dy alone, in other stacks: about −0.25 V from a 1 nm cap, of which an unknown share reached the interface (Van Elshocht et al., Journal of Vacuum Science and Technology B 27, 209, 2009). No measured shift was compared for P.", "limits": "There is no silicon channel, gate metal or fixed charge, and the layer was put at the interface by hand. The potentials have no explicit long-range electrostatics. PET-MAD's energies favour large dipoles more than r²SCAN's do, so it probably exaggerates differences between layers. The slab's free faces can set its gap. The melt's height is fixed by an assumed volume for each oxide, which the added thickness mostly repeats.", "note": "This is one small glass. Its step scatters from glass to glass by 0.6 to 1.2 V, depending on the layer, so only the mean of many is a prediction. A state's shares are as our DFT code divides it among the atoms, and another division would give other shares.", "caution": "Some of these results are doubtful; see the notes after them.", "zero_of_the_shifts": "The blank only adds HfO₂ to HfO₂, which should shift nothing, yet its vacuum step lies 0.26 ± 0.05 V from that of the stack with no layer, for an unknown cause. So the zero of these shifts is unsure by about that much, and those from the blank were mostly more negative than the measured ones.", "threshold_shift_of_all_cells_V": {"mean": -0.463, "standard_error": 0.103, "cells": 126, "mean_from_the_stack_with_no_layer": -0.189}, "r2SCAN": {"vacuum_step_hafnia_less_silica_eV": -1.476, "slab_gap_eV": 3.996, "highest_filled_state_shares": {"O": 0.95, "Si": 0.0, "Hf": 0.03, "P": 0.01, "Dy": 0.0}, "lowest_empty_state_shares": {"O": 0.42, "Si": 0.0, "Hf": 0.58, "P": 0.0, "Dy": 0.0}, "threshold_shift_V": -0.527, "largest_force_left_eV_per_angstrom": 0.113, "dopants": {"Dy": {"effective_coordination_number": 6.32, "oxygen_bond_angstrom": 2.297, "share_of_its_oxygens_on_Si": 0.15, "share_of_its_oxygens_on_Hf": 0.46}, "P": {"effective_coordination_number": 3.92, "oxygen_bond_angstrom": 1.534, "share_of_its_oxygens_on_Si": 0.17, "share_of_its_oxygens_on_Hf": 0.52}}, "Si_O_Si_bridges": 45, "oxygens_on_one_Si": 6, "O_O_bonds": 0}, "structure_from_the_learned_potentials": {"cell_angstrom": [10.5, 10.5, 31.0], "elements": "O O Si O Si Si Si O O O O Si O O O O O O O Si O Si O Si O Si Si O O Si O Si O O O O O Si O O Si O Si Si O O Si O O O O Si Si O O O Si O Si O O O O O O O O Si O Si Si O Hf O O Hf O Hf O O Hf O Hf O O O O O Hf Hf O O Hf O O O O Hf O O Hf O O O O O O O Hf Hf O O O O Hf O Hf O Hf Hf O O Hf Hf Hf O O Hf O O Hf O Hf O O O O Hf O Hf O O O O O P O Dy P O Dy O O O O O O P O O O O O O P P P O O O", "tags": "01110001101101101001010101101101101111000100010111111011000110001001110122111111122221211221121121211211112212212122222112221121222221112211212111111111111111111111111111", "positions_angstrom": [[1.367, 3.552, 9.395], [0.237, 6.927, 10.94], [6.844, 4.929, 9.904], [4.576, 4.183, 12.502], [2.68, 0.043, 7.6], [1.785, 3.06, 7.898], [7.221, 2.867, 6.283], [4.777, 9.437, 13.358], [8.771, 8.611, 11.066], [1.906, 1.447, 7.832], [6.566, 10.115, 11.699], [4.049, 8.146, 12.704], [5.672, 4.278, 8.987], [0.674, 9.208, 14.886], [4.872, 6.784, 13.028], [3.459, 10.0, 8.946], [3.234, 2.595, 14.183], [0.466, 3.497, 6.973], [2.461, 7.602, 8.925], [3.635, 2.901, 15.713], [6.526, 1.433, 5.882], [1.099, 8.288, 13.606], [8.234, 2.994, 7.636], [7.906, 9.961, 10.837], [9.153, 5.465, 6.906], [5.573, 5.457, 12.44], [9.655, 1.645, 12.406], [6.089, 9.77, 7.116], [0.577, 9.133, 12.316], [5.787, 0.118, 12.994], [8.081, 5.749, 9.224], [10.384, 8.51, 11.001], [0.248, 2.407, 11.505], [5.876, 3.805, 6.496], [2.504, 2.828, 16.81], [2.686, 8.115, 13.544], [6.005, 5.883, 10.93], [1.478, 3.325, 11.019], [10.291, 7.312, 8.219], [7.688, 7.738, 7.694], [4.943, 3.433, 7.807], [0.594, 0.876, 16.475], [8.811, 6.591, 8.026], [9.366, 3.856, 6.753], [3.839, 0.305, 6.452], [3.803, 8.354, 11.103], [5.399, 0.698, 6.848], [1.4, 4.758, 11.798], [9.364, 5.121, 12.301], [6.926, 4.928, 13.205], [8.909, 0.044, 15.618], [0.268, 5.866, 12.173], [8.104, 4.139, 12.38], [5.242, 8.067, 8.906], [7.536, 3.821, 10.878], [8.035, 4.95, 17.254], [3.756, 8.474, 9.477], [8.5, 3.417, 5.364], [6.584, 8.789, 8.284], [2.845, 2.57, 11.517], [0.544, 6.765, 13.501], [1.533, 9.385, 7.303], [3.312, 3.668, 7.596], [7.314, 9.8, 9.332], [5.063, 1.534, 12.708], [0.505, 9.265, 9.696], [5.182, 1.82, 8.039], [0.016, 0.173, 15.117], [10.39, 0.978, 13.712], [3.938, 2.72, 12.709], [1.046, 8.33, 8.482], [8.907, 0.642, 11.353], [8.337, 9.644, 24.102], [4.839, 0.58, 25.629], [5.657, 0.169, 17.963], [1.739, 1.578, 18.192], [1.259, 6.724, 22.148], [6.912, 3.939, 18.727], [8.14, 9.833, 21.882], [4.882, 9.62, 22.032], [10.16, 3.286, 20.55], [10.084, 5.512, 23.82], [1.332, 4.393, 24.106], [3.087, 0.256, 23.817], [3.085, 5.504, 23.811], [9.804, 8.075, 20.331], [10.087, 0.262, 23.809], [6.931, 9.22, 16.33], [1.62, 5.366, 18.629], [6.586, 6.98, 25.202], [1.334, 0.578, 25.63], [3.07, 8.376, 20.448], [3.11, 10.302, 20.972], [1.332, 3.02, 25.58], [7.047, 5.621, 19.687], [9.263, 5.696, 15.373], [4.831, 3.022, 25.584], [6.647, 5.255, 21.506], [3.084, 2.978, 23.624], [7.912, 6.968, 21.833], [7.097, 1.647, 21.805], [8.334, 5.832, 25.636], [3.657, 1.704, 21.217], [8.79, 3.165, 19.032], [2.947, 5.409, 20.246], [1.166, 10.182, 21.693], [10.085, 8.235, 23.623], [6.585, 8.233, 23.619], [6.52, 8.41, 21.507], [10.086, 6.982, 25.208], [4.836, 5.831, 25.625], [5.273, 6.858, 21.614], [10.087, 2.986, 23.622], [9.006, 1.674, 21.403], [3.086, 6.977, 25.199], [3.086, 8.23, 23.615], [10.087, 1.728, 25.204], [6.587, 0.261, 23.812], [6.587, 1.726, 25.207], [3.053, 3.518, 21.298], [8.081, 0.057, 18.876], [8.337, 0.579, 25.63], [1.336, 9.644, 24.101], [3.086, 1.727, 25.208], [9.898, 6.371, 21.67], [10.437, 5.271, 20.075], [8.335, 8.274, 25.575], [3.153, 6.902, 21.609], [4.835, 8.272, 25.573], [8.338, 3.02, 25.578], [4.835, 4.389, 24.105], [6.587, 5.508, 23.814], [8.336, 4.396, 24.107], [6.388, 8.788, 19.458], [6.188, 0.604, 20.344], [8.645, 4.524, 21.963], [1.338, 8.272, 25.574], [4.837, 9.643, 24.101], [1.704, 3.303, 19.408], [9.931, 10.307, 20.695], [1.338, 5.831, 25.631], [1.214, 3.819, 21.982], [6.581, 2.982, 23.626], [1.0, 7.287, 18.596], [5.307, 4.937, 17.94], [6.625, 10.247, 19.15], [5.064, 2.541, 18.587], [9.093, 1.547, 17.524], [10.23, 8.114, 18.783], [8.557, 2.705, 12.982], [7.639, 7.018, 16.26], [0.082, 1.428, 19.456], [0.148, 4.858, 17.33], [6.874, 0.22, 14.242], [6.971, 2.158, 17.145], [8.166, 8.452, 14.364], [3.114, 5.828, 17.245], [7.665, 9.664, 15.101], [0.064, 9.621, 18.758], [2.884, 0.33, 19.036], [5.37, 6.596, 16.121], [4.404, 4.337, 15.692], [6.668, 3.224, 20.743], [4.708, 1.667, 16.185], [5.56, 1.679, 17.476], [4.547, 5.515, 16.776], [9.38, 4.643, 16.459], [9.38, 3.177, 16.063], [4.752, 4.395, 22.052], [9.115, 7.719, 17.852]]}, "structure_after_r2SCAN": {"cell_angstrom": [10.5, 10.5, 31.0], "elements": "O O Si O Si Si Si O O O O Si O O O O O O O Si O Si O Si O Si Si O O Si O Si O O O O O Si O O Si O Si Si O O Si O O O O Si Si O O O Si O Si O O O O O O O O Si O Si Si O Hf O O Hf O Hf O O Hf O Hf O O O O O Hf Hf O O Hf O O O O Hf O O Hf O O O O O O O Hf Hf O O O O Hf O Hf O Hf Hf O O Hf Hf Hf O O Hf O O Hf O Hf O O O O Hf O Hf O O O O O P O Dy P O Dy O O O O O O P O O O O O O P P P O O O", "tags": "01110001101101101001010101101101101111000100010111111011000110001001110122111111122221211221121121211211112212212122222112221121222221112211212111111111111111111111111111", "positions_angstrom": [[1.367, 3.552, 9.395], [0.199, 6.927, 10.924], [6.833, 4.946, 9.896], [4.487, 4.273, 12.407], [2.68, 0.043, 7.6], [1.785, 3.06, 7.898], [7.221, 2.867, 6.283], [4.626, 9.557, 13.298], [8.758, 8.652, 11.095], [1.906, 1.447, 7.832], [6.476, 10.123, 11.654], [4.003, 8.187, 12.696], [5.672, 4.278, 8.987], [0.576, 9.188, 14.849], [4.913, 6.874, 13.0], [3.459, 10.0, 8.946], [2.979, 2.662, 13.938], [0.466, 3.497, 6.973], [2.461, 7.602, 8.925], [3.305, 2.989, 15.476], [6.526, 1.433, 5.882], [1.064, 8.263, 13.593], [8.234, 2.994, 7.636], [7.852, 9.972, 10.843], [9.153, 5.465, 6.906], [5.529, 5.512, 12.39], [9.579, 1.67, 12.358], [6.089, 9.77, 7.116], [0.601, 9.119, 12.291], [5.672, 0.199, 12.903], [8.081, 5.749, 9.224], [10.366, 8.513, 10.994], [0.216, 2.395, 11.485], [5.876, 3.805, 6.496], [2.175, 2.898, 16.57], [2.65, 8.049, 13.55], [5.998, 5.93, 10.891], [1.43, 3.33, 10.998], [10.291, 7.312, 8.219], [7.688, 7.738, 7.694], [4.943, 3.433, 7.807], [0.337, 0.92, 16.358], [8.811, 6.591, 8.026], [9.366, 3.856, 6.753], [3.839, 0.305, 6.452], [3.759, 8.36, 11.096], [5.399, 0.698, 6.848], [1.341, 4.748, 11.799], [9.296, 5.144, 12.243], [6.849, 4.941, 13.181], [8.743, -0.043, 15.505], [0.212, 5.864, 12.153], [8.045, 4.162, 12.372], [5.242, 8.067, 8.906], [7.481, 3.825, 10.873], [7.644, 4.967, 16.981], [3.756, 8.474, 9.477], [8.5, 3.417, 5.364], [6.584, 8.789, 8.284], [2.837, 2.593, 11.342], [0.471, 6.755, 13.49], [1.533, 9.385, 7.303], [3.312, 3.668, 7.596], [7.314, 9.8, 9.332], [5.006, 1.637, 12.615], [0.505, 9.265, 9.696], [5.182, 1.82, 8.039], [-0.152, 0.126, 15.035], [10.265, 0.924, 13.635], [3.861, 2.798, 12.571], [1.046, 8.33, 8.482], [8.812, 0.694, 11.307], [7.862, 9.721, 23.814], [4.364, 0.656, 25.341], [5.278, 0.194, 17.627], [1.414, 1.685, 18.007], [0.792, 6.818, 21.879], [6.509, 3.982, 18.459], [7.665, 9.905, 21.604], [4.435, 9.708, 21.751], [9.693, 3.364, 20.33], [9.61, 5.589, 23.533], [0.858, 4.47, 23.818], [2.612, 0.333, 23.53], [2.611, 5.58, 23.523], [9.344, 8.145, 20.056], [9.612, 0.338, 23.522], [6.674, 9.226, 16.129], [1.2, 5.46, 18.387], [6.112, 7.056, 24.915], [0.86, 0.655, 25.342], [2.604, 8.459, 20.182], [2.668, 10.372, 20.722], [0.858, 3.097, 25.292], [6.62, 5.671, 19.404], [8.907, 5.7, 15.119], [4.357, 3.098, 25.296], [6.185, 5.315, 21.215], [2.61, 3.054, 23.336], [7.443, 7.034, 21.567], [6.596, 1.676, 21.508], [7.859, 5.909, 25.348], [3.202, 1.793, 20.927], [8.391, 3.221, 18.778], [2.498, 5.508, 20.003], [0.71, 10.247, 21.434], [9.611, 8.312, 23.335], [6.111, 8.31, 23.332], [6.066, 8.462, 21.218], [9.612, 7.059, 24.92], [4.362, 5.907, 25.337], [4.812, 6.928, 21.326], [9.612, 3.062, 23.334], [8.506, 1.732, 21.123], [2.612, 7.054, 24.911], [2.612, 8.306, 23.327], [9.613, 1.805, 24.916], [6.113, 0.337, 23.524], [6.112, 1.803, 24.92], [2.591, 3.605, 21.034], [7.659, 0.112, 18.637], [7.863, 0.655, 25.342], [0.861, 9.72, 23.814], [2.612, 1.803, 24.92], [9.437, 6.45, 21.388], [9.999, 5.344, 19.814], [7.861, 8.35, 25.288], [2.692, 7.0, 21.354], [4.361, 8.348, 25.285], [7.864, 3.097, 25.29], [4.361, 4.465, 23.817], [6.112, 5.585, 23.526], [7.862, 4.472, 23.82], [5.954, 8.823, 19.158], [5.714, 0.641, 20.028], [8.205, 4.591, 21.667], [0.864, 8.349, 25.286], [4.363, 9.719, 23.814], [1.31, 3.406, 19.173], [9.475, 10.378, 20.427], [0.864, 5.908, 25.344], [0.753, 3.91, 21.72], [6.106, 3.058, 23.339], [0.564, 7.377, 18.337], [4.865, 4.953, 17.709], [6.196, 10.278, 18.855], [4.69, 2.548, 18.301], [8.769, 1.575, 17.328], [9.781, 8.181, 18.512], [8.51, 2.734, 12.964], [7.262, 7.013, 15.988], [-0.296, 1.5, 19.252], [-0.242, 4.905, 17.093], [6.754, 0.319, 14.143], [6.64, 2.181, 16.884], [7.908, 8.475, 14.151], [2.707, 5.926, 17.003], [7.468, 9.672, 14.945], [-0.418, 9.694, 18.475], [2.5, 0.367, 18.788], [4.995, 6.681, 15.951], [4.016, 4.454, 15.436], [6.226, 3.279, 20.467], [4.387, 1.75, 15.887], [5.221, 1.716, 17.184], [4.138, 5.596, 16.557], [9.007, 4.659, 16.215], [9.034, 3.189, 15.845], [4.301, 4.462, 21.77], [8.686, 7.738, 17.585]]}, "notes_on_the_results": {"known_limit": "Where our DFT code holds a lanthanide's 4f shell in the core, it uses pslibrary's PAW files with an added f projector. That projector was set by agreement with VASP, so a repeat in VASP isn't wholly independent. "}, "run_times": ["melt and quench of 2 cells with the learned potential PET-MAD, 64 runs (170 atoms): 3,767 to 6,128 s each on 4 vCPUs (AMD EPYC).", "r²SCAN relaxation in our DFT code, 128 runs (170 atoms): 126 to 942 s each on 16 vCPUs (AMD EPYC, Intel Xeon).", "HSE06 single point in our DFT code, 4 runs (170 atoms): 458 to 932 s each on 16 vCPUs (AMD EPYC, Intel Xeon)."]}